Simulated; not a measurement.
{"formula": "Co3Ir2", "space_group": "R-3m", "property": "magnetocrystalline anisotropy and orbital moments", "method": {"name": "r²SCAN with spin–orbit coupling, in the projected form, by second variation, summed by tetrahedra", "program": "dft", "known_error": "On 20 ferromagnetic metals in our tests, given their measured structures and orders, it had the measured easy direction for 16 and the anisotropy constant within a factor of two for 10, but another order can reverse its sign. r²SCAN has no unique form for spins that can tilt. On 60 random magnets with small cells, in the DFT code but with smearing, older PAW data and coarser k-meshes, the spin–orbit part in its multicollinear form, which we trust less, differed from the projected form's by a median of 21%, and had the other sign for 6. In the projected form, second variation came within 10% of self-consistent runs for 56 of the 58 of those that had both."}, "notes": ["The anisotropy field is 2K/M, the magnetic hardness is √(K/μ₀M²), and the bound on the energy product is for a coercivity as large as that field.", "With so heavy an element, second variation can be a third off a self-consistent result.", "The anisotropy is for 0 K, and includes the dipolar energy. We haven't tested the orbital moments against measurements.", "An element's sites are numbered as they come in the structure.", "The remaining notes are on the crystal's structure and ground state.", "r²SCAN puts the magnetic metals Cr, Fe and Co too low in energy beside many of their compounds, so one that has been made can seem unstable, most of all where that element is among its competing phases.", "r²SCAN can give a metal moments that are too large, or that the real one lacks, and can choose the wrong order."], "structure": {"cell": {"a": 2.636, "c": 31.312}, "sites": [["Co", "3a", 0, 0, 0], ["Co", "6c", 0, 0, 0.1974], ["Ir", "6c", 0, 0, 0.4008]], "relaxed_in": "r²SCAN", "starting_structure": "a calculated one from the Alexandria database"}, "values": {"anisotropy_constant_MJ_per_m3": 3.47, "anisotropy_energy_meV_per_magnetic_atom": 0.45, "easy_axis": "c", "direction_is_clear_of_the_k_point_error": true, "anisotropy_field_T": 6.6, "magnetic_hardness_parameter": 1.58, "bound_on_the_energy_product_kJ_per_m3": 347, "spin_magnetisation_T": 1.32, "orbital_moments_μB": {"spins along c": {"Co1": 0.117, "Co2": 0.091, "Ir": 0.032}, "spins along a": {"Co1": 0.073, "Co2": 0.081, "Ir": 0.099}}}, "ground_state": {"method": "r²SCAN", "program": "dft", "energy_above_hull_meV_per_atom": 58, "magnetic_order": "ferromagnetic"}, "notes_on_the_results": {"notes": ["Spin–orbit coupling is added to the collinear state by second variation. In r²SCAN the spin moments within atomic spheres are Co1 2.11, Co2 2.09, Ir 0.57 μB. The magnetic atoms are taken to be those of Co1 and Co2.", "The easy axis is c. Spins at right angles to it, along a, cost 0.45 meV per magnetic atom more, so K = 3.47 MJ/m³, to within about 0.52 from the k-points and how they are summed.", "In meV per magnetic atom, the energy along a less that along c is made of +0.61 from spin–orbit coupling in second variation with smearing, −0.14 from removing the smearing and −0.02 from the dipolar fields between the atoms (without a sample's shape). Half the change in each element's spin–orbit energy is Co −0.02, Ir +0.99. That splits what two elements cause together equally between them, and would add up to the first part if second order were exact. Here the shares add up to +0.97, which is far from it, so they are at best a rough guide to which element causes the anisotropy.", "Orbital moments are means over a site's atoms, projected on orthogonalised (Löwdin) atomic orbitals, in second variation, and positive where parallel to the atom's spin.", "The dipolar part is summed over the spin density of the run without spin–orbit coupling. It leaves out each atom's field on itself, taking an atom to be all the points that lie nearest to it.", "In its projected form, r²SCAN sees the spin density only along the direction that is being tested, so a tilt of the spins away from that direction has no exchange field.", "By the DFT code's own check, second variation's spin–orbit part may be off even in sign, through terms of higher order in the coupling or too coarse a k-mesh.", "The finest k-mesh has 18,225 points. The directions' energies are summed on it by tetrahedra, which have no smearing but converge more slowly with the k-mesh. The density, the spin and orbital moments and the elements' shares have a Gaussian smearing of 0.1 eV. The PAW data and the cutoff, of 627 eV, are the defaults of the DFT code."]}, "run_times": {"this_property": ["r²SCAN single point (5 atoms, 675 k-points, spin-polarised): 35 s on 4 vCPUs (Intel Xeon).", "NumPy and SciPy, dipolar sum over the spin density: 4 s on 4 vCPUs (Intel Xeon).", "r²SCAN single point with force-theorem magnetic anisotropy, continued from the converged state, 2 runs (5 atoms, 675 k-points, spin-polarised): 3.9 min (5,400-point k-mesh for the non-self-consistent bands) and 8.9 min (18,225-point k-mesh for the non-self-consistent bands) on 4 vCPUs (Intel Xeon).", "Together these used 54 vCPU-minutes."]}}